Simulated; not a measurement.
{"formula": "KLa9Si6O26", "space_group": "P3", "property": "relaxed structure and formation energy", "method": {"name": "r²SCAN", "program": "dft", "known_error": "On oxides and halides in our tests, it missed measured formation enthalpies by 0.07 eV per atom and volumes by 1% on average. Its competing phases and elements may have used any of our builds. Put on one zero, their energies agreed within 0.13 meV per atom in nine of ten, but about one magnetic run in fifty ended in another state."}, "notes": ["A learned potential took the relaxation's first steps, and DFT finished it. No distortion of lower symmetry was looked for, except any that an order of spins or orbitals brings, so the crystal may be unstable against one.", "The hull is built from a list of measured and predicted phases of these elements, in the same method. Most of those were relaxed by a learned potential and then loosely by DFT, which in a few left the potential's cell as it was.", "A label such as La1 counts that element's sites, in the structure's order.", "The formation energy is relative to bcc K, double hcp La, diamond Si and O₂ molecules.", "Our list of phases has no other structure of this formula, so none was compared.", "The gap in r²SCAN is typically 20 to 30% too narrow, by our tests."], "structure": {"cell": {"a": 9.714, "c": 7.27}, "sites": [["K", "1a", 0, 0, -0.0013], ["La", "1a", 0, 0, 0.4983], ["La", "1b", "1/3", "2/3", 0.0035], ["La", "1b", "1/3", "2/3", 0.5042], ["La", "3d", 0.4191, 0.3177, 0.7559], ["La", "3d", 0.4347, 0.0908, 0.2514], ["Si", "3d", 0.0383, 0.7321, 0.2551], ["Si", "3d", 0.0665, 0.3658, 0.7466], ["O", "1c", "2/3", "1/3", 0.261], ["O", "1c", "2/3", "1/3", 0.7505], ["O", "3d", 0.0079, 0.4215, 0.9292], ["O", "3d", 0.0231, 0.4402, 0.5682], ["O", "3d", 0.0761, 0.2188, 0.2659], ["O", "3d", 0.1549, 0.6549, 0.2519], ["O", "3d", 0.1927, 0.0165, 0.7302], ["O", "3d", 0.1984, 0.7388, 0.7575], ["O", "3d", 0.3273, 0.2481, 0.4348], ["O", "3d", 0.3392, 0.2574, 0.0796]], "relaxed_in": "r²SCAN", "before_relaxation": {"source": "a guess, made by putting other elements into another crystal's structure, and relaxing or resizing it with learned potentials", "space_group": "P3", "cell": {"a": 9.711, "c": 7.267}, "sites": [["K", "1a", 0, 0, 0], ["La", "1a", 0, 0, 0.4998], ["La", "1b", "1/3", "2/3", 0.0032], ["La", "1b", "1/3", "2/3", 0.5032], ["La", "3d", 0.4185, 0.3173, 0.7554], ["La", "3d", 0.4353, 0.09, 0.2514], ["Si", "3d", 0.038, 0.7323, 0.2551], ["Si", "3d", 0.0666, 0.3658, 0.7469], ["O", "1c", "2/3", "1/3", 0.2591], ["O", "1c", "2/3", "1/3", 0.7526], ["O", "3d", 0.0101, 0.4226, 0.9299], ["O", "3d", 0.0217, 0.4393, 0.5693], ["O", "3d", 0.0761, 0.219, 0.2673], ["O", "3d", 0.1542, 0.6547, 0.2519], ["O", "3d", 0.1926, 0.0163, 0.7316], ["O", "3d", 0.1982, 0.7387, 0.7555], ["O", "3d", 0.3279, 0.2481, 0.4345], ["O", "3d", 0.3379, 0.2566, 0.0792]]}}, "values": {"formation_energy_eV_per_atom": -3.527, "energy_above_hull_meV_per_atom": 0, "cohesive_energy_eV_per_atom": 6.81, "band_gap_eV": 4.91, "gap_is_direct": true, "least_direct_gap_eV": 4.91, "density_g_per_cm3": 5.24, "volume_Å3_per_atom": 14.15, "magnetic_order": "none", "dimensions_of_bonding": 3, "is_polar": true, "nearest_neighbours_Å": {"Si–O": 1.6, "La–O": 2.31, "K–O": 2.65}, "neighbours": {"K": "9 O (3 at 2.65, 3 at 2.70 and 3 at 3.04 Å)", "La1 and La2": "9 O (6 at 2.46 to 2.52 and 3 at 2.90 to 2.91 Å)", "La3": "9 O (3 at 2.49, 3 at 2.55 and 3 at 2.74 Å)", "La4 and La5": "7 O at 2.31 to 2.76 Å [distorted LaO₇ pentagonal bipyramid; 1 more O at 3.28 to 3.38 Å]", "Si1 and Si2": "4 O at 1.60 to 1.64 Å [SiO₄ tetrahedron, angles 104 to 116°]", "O1": "3 La at 2.31 Å", "O2": "3 La at 2.33 Å", "O3, O4, O6 and O9": "1 Si at 1.64 Å and 3 La at 2.47 to 2.91 Å", "O5 and O7": "1 Si at 1.60 to 1.62 Å, 2 La at 2.46 to 2.65 Å and 1 K at 2.65 to 2.70 Å", "O8": "1 Si at 1.64 Å and 3 La (2 at 2.52 and 1 at 2.55 Å)", "O10": "1 Si at 1.63 Å, 2 La at 2.46 and 2.56 Å and 1 K at 3.04 Å"}, "shortest_distances_of_other_pairs_Å": {"La–Si": 3.22, "K–Si": 3.37, "La–La": 3.63, "K–La": 3.63}, "lowest_mixture_of_other_formulas": [{"formula": "La2SiO5", "space_group": "P2_1/c", "share_of_atoms": 0.571, "formation_energy_eV_per_atom": -3.604, "structure_is_from": "the Materials Project"}, {"formula": "La2Si2O7", "space_group": "P-1", "share_of_atoms": 0.262, "formation_energy_eV_per_atom": -3.49, "structure_is_from": "the Materials Project"}, {"formula": "KLaSiO4", "space_group": "Pnma", "share_of_atoms": 0.167, "formation_energy_eV_per_atom": -3.195, "structure_is_by_analogy": true}], "energy_above_that_mixture_meV_per_atom": -21}, "notes_on_the_results": {"notes": ["Through its 9 O, La1 shares edges with 6 La and 3 Si, and corners with 3 Si. Through their 9 O, La2 and La3 each share faces with 2 La, edges with 6 La and 3 Si, and corners with 3 Si. Through their 7 O, La4 and La5 each share edges with 3 La and 1 Si, and corners with 6 La and 4 Si. Through its 4 O, Si1 shares edges with 2 La, and corners with 6 La. Through its 4 O, Si2 shares edges with 3 La, and corners with 5 La. That count leaves out K.", "The relaxed crystal is itself among the listed phases, one built by analogy with a form of KPr₉Si₆O₂₆.", "No moments survive from a start with parallel spins.", "The band gap is direct, at Γ."]}, "run_times": {"relaxation_and_ground_state": ["The learned potential PET-MAD, first guess at the structure, which DFT may not use (42 atoms): 18 s on 4 vCPUs (AMD EPYC).", "r²SCAN single point, 2 runs (42 atoms): 20 s (18 k-points, spin-polarised) and 28 s (80 k-points) on 16 vCPUs (Intel Xeon).", "r²SCAN relaxation (42 atoms, 18 k-points, 5 steps): 12 s on 16 vCPUs (Intel Xeon).", "r²SCAN single point with band energies, 2 runs (42 atoms, 18 k-points): 10 s (bands at 3 k-points) and 22 s (bands at 20 k-points) on 16 vCPUs (Intel Xeon).", "Together these used 26 vCPU-minutes."]}}